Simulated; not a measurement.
{"film": "amorphous In–Ga oxide (In:Ga = 1:2)", "defect": "one added H", "method": "Plane-wave PAW DFT in VASP 6.6.1, with the potentials In_d, Ga_d_GW, Zn, O and H, at 450 eV, in a periodic amorphous cell of about 72 metal atoms, made self-consistent at the one k-point (¼, ¼, ¼). Each run begins with a rough one in PBEsol, which in a charged cell gives a BRMIX warning, as it starts from neutral atoms. Every run is a single point at a structure that r²SCAN relaxed in our DFT code, in a cell that a learned potential had quenched. A defect's structure is a minimum from a search about one site. It needn't be the lowest there, nor its charge the stable one. The cell has one defect for about 100 O, and a uniform background cancels any charge. Its O are matched to the perfect film's by the least movement, which also names any vacant site, and a distance from the defect is from the nearest of that site and its H. r²SCAN and LAK are meta-GGAs, and HSE06 is a screened hybrid. A quadrupole coupling, as NMR sees it, is C_Q = eQV_zz/h, where V_zz is the largest principal value in size of the electric field gradient at the nucleus, with the atoms at rest and no spin. η is that tensor's asymmetry, from 0 to 1, and near 1 the sign of C_Q means little. Q is 2.85783 for ²H, −25.58 for ¹⁷O, 772 for ¹¹⁵In, 107 for ⁷¹Ga and 122 for ⁶⁷Zn, in mb (Pyykkö, Mol. Phys. 116, 1328, 2018), the last good to 8%. The cores are frozen, so their polarisation is left out. The atoms described are any H, any hydroxyl's O, the nearest metal to any H on metal and, where electrons are trapped, the nearby metal or pair of metals whose spheres gain most s electrons in r²SCAN. Beside an H, those must also match the metals that hold the electrons in our DFT code. If that leaves no O or no metal, the most changed one is added, which is that within 4 Å whose 1s level the defect moves most, up or down. In, Ga and Zn count as bonded to O within 2.65, 2.35 and 2.5 Å, and to H within 2.45, 2.2 and 2.25, and H to O within 1.3.", "film's_making": "The film is modelled by 8 cubic, periodic and stoichiometric cells of 180 atoms, with no surface and no hydrogen of their own. A learned potential cooled each from a melt, at 10 K/ps from 1,900 to 700 K, at no pressure. r²SCAN relaxed the cells to zero pressure, though a cube keeps a shear stress of about 1 GPa, and aged them: it put a vacancy (neutral, and +2) or a proton at each O, or a hydride beside each metal atom, relaxed, undid that and relaxed again, and kept any form that was over 0.04 eV lower with no O–O or metal–metal bond. A wider search can still find lower ones. A sputtered or ALD film isn't made so, and its structure may differ.", "known_errors": "Against PySCF's r²SCAN with all electrons in 11 small molecules, the gradients at In, Ga and Zn were on average 10 to 12% too small with the usual potentials, and 2 to 4% with semicore ones, which free the next s and p shells. With either they were about 4% too small at O, and 3% too large at H. In four cells of amorphous InGaZnO₄, semicore potentials raised In's by 10%, Ga's by 9% and Zn's by 4%. No value here is corrected for that. In five defects' cells with the usual potentials, a cutoff of 600 eV or four k-points moved an element's in r²SCAN by under 1% on average. No larger cell was tried, and no second code has repeated a film.", "lab_check": "Against seven measured couplings of Zn, Ga and O in crystalline oxides and hydroxides, r²SCAN's median miss was 20%, which misses our bar of 15%, LAK's 20% and HSE06's 18%. r²SCAN's were 20 to 26% too small at three Ga, 43% at the one Zn, and up to 17% too large at three O. With semicore potentials, which we tried afterwards, its median miss was 18%. We found none at In or H, or in a film.", "series": "Quadrupole couplings: added H atoms in amorphous In–Ga oxide (In:Ga = 1:2)", "cell": {"name": "cell 1, site 152", "atoms_with_no_defect": "In24 Ga48 O108", "side_Å": 13.02, "film's_density_g/cm³": 5.82}, "charge": "−1", "hydrogen_is": "a hydroxyl", "atoms_within_4_Å_of_the_defect_or_described_below,_by_their_numbers_in_this_cell,_xyz_in_Å": "H 180: 0.00 0.00 0.00; O 77: 0.57 0.61 0.51; O 149: -0.15 -1.09 -1.58; O 85: -0.07 -1.78 1.47; Ga 40: 1.18 -0.55 2.13; In 2: -0.45 2.51 -0.03; Ga 60: 2.60 0.09 -0.44; O 136: -0.33 1.74 -2.09; In 19: 0.60 -2.74 -0.34; O 152: -2.42 1.58 0.31; Ga 26: 0.63 0.16 -2.86; O 142: 2.35 -1.71 -0.67; O 119: 2.20 0.88 -2.02; Ga 38: -1.78 -1.16 -2.38; O 109: 2.86 0.19 1.44; O 107: -2.84 0.35 -2.02; In 6: -2.12 -2.05 1.90; O 89: 1.36 3.35 -0.61; O 158: 0.76 0.41 3.68; O 124: -1.01 3.03 2.10; Ga 52: -2.60 2.10 2.05; Ga 37: 1.49 2.72 -2.42; O 143: -1.22 -3.60 -1.08; Ga 42: -4.36 -1.15 0.72", "about_this_form": ["The perfect film here is a lower form of the cell, to which the search for this defect led.", "Its H is bonded as at charge +1, and metals nearby trap the two further electrons. Except in Ga-rich films with no In, such forms nearly always lie over their site's form at +1 in HSE06, even with the Fermi level at the conduction edge.", "The film doesn't go back once this defect is undone, so its changes include a lasting rearrangement."], "nuclei": [{"nucleus": "²H of atom 180", "is": "a hydroxyl's H", "neighbours_(and_how_many_O_each_metal_has)": "nearest O at 0.978 and 1.93 Å; its O has Ga at 2.09 Å (5 O), In at 2.22 Å (6 O), Ga at 2.30 Å (5 O)", "C_Q_MHz": {"r²SCAN": 0.255, "LAK": 0.254, "HSE06": 0.257}, "η": {"r²SCAN": 0.07, "LAK": 0.08, "HSE06": 0.07}}, {"nucleus": "¹⁷O of atom 77", "is": "a hydroxyl's O", "neighbours_(and_how_many_O_each_metal_has)": "Ga at 2.09 Å (5 O), In at 2.22 Å (6 O), Ga at 2.30 Å (5 O); H at 0.978 Å", "from_the_defect_Å": 0.98, "in_the_perfect_film": "Ga at 1.82 Å (4 O), In at 2.08 Å (4 O), In at 2.19 Å (6 O)", "moved_from_there_Å": 2.44, "in_the_perfect_film_in_r²SCAN": {"C_Q_MHz": 6.12, "η": 0.5}, "C_Q_MHz": {"r²SCAN": -4.69, "LAK": -5.05, "HSE06": -4.68}, "η": {"r²SCAN": 0.74, "LAK": 0.61, "HSE06": 0.79}}, {"nucleus": "¹¹⁵In of atom 6", "is": "a metal with a share of the trapped electrons", "neighbours": "O at 2.11, 2.14 and 2.20 Å; nearest metal Ga at 2.69 Å", "from_the_defect_Å": 3.51, "in_the_perfect_film": "O at 2.06, 2.07, 2.08 and 2.15 Å; nearest metal Ga at 3.26 Å", "moved_from_there_Å": 0.27, "s_electrons_gained_in_r²SCAN": 0.15, "in_the_perfect_film_in_r²SCAN": {"C_Q_MHz": -267, "η": 0.87}, "C_Q_MHz": {"r²SCAN": -332, "LAK": -343, "HSE06": -353}, "η": {"r²SCAN": 0.41, "LAK": 0.4, "HSE06": 0.4}}, {"nucleus": "⁷¹Ga of atom 42", "is": "a metal with a share of the trapped electrons", "neighbours": "O at 1.87, 1.89 and 1.93 Å; nearest metal In at 2.69 Å", "from_the_defect_Å": 4.56, "in_the_perfect_film": "O at 1.81, 1.85, 1.85 and 1.87 Å; nearest metal Ga at 3.09 Å", "moved_from_there_Å": 0.4, "s_electrons_gained_in_r²SCAN": 0.07, "in_the_perfect_film_in_r²SCAN": {"C_Q_MHz": -10.8, "η": 0.64}, "C_Q_MHz": {"r²SCAN": 13.2, "LAK": 13.9, "HSE06": 13.5}, "η": {"r²SCAN": 0.68, "LAK": 0.74, "HSE06": 0.68}}], "other_atoms_within_4_Å": {"columns": "the atom (and its neighbours), its distance from the defect in Å, C_Q in MHz in the perfect film in r²SCAN, the same here in r²SCAN, LAK and HSE06, and η here in r²SCAN", "rows": ["O 149 (InGa2) 1.92 4.96 4.51 4.22 4.73 0.72", "O 85 (In2Ga, was InGa2) 2.31 6.56 6.58 6.18 6.80 0.37", "Ga 40 (5 O, was 4 O) 2.50 -10.9 -13.6 -13.8 -14.2 0.67", "In 2 (6 O, was 5 O) 2.55 -257 182 178 191 0.57", "Ga 60 (5 O, was 4 O) 2.64 -21.4 -25.6 -25.7 -26.6 0.91", "O 136 (In2Ga2) 2.74 3.36 3.36 3.18 3.51 0.43", "In 19 (6 O) 2.83 120 131 129 138 0.77", "O 152 (InGa2) 2.91 5.04 4.76 4.43 4.95 0.68", "Ga 26 (5 O) 2.93 23.4 19.6 19.8 20.2 0.83", "O 142 (In2Ga) 2.98 4.26 4.88 4.49 5.13 0.45", "O 119 (Ga3) 3.12 4.85 4.66 4.36 4.80 0.53", "Ga 38 (4 O) 3.19 -22.9 -30.4 -30.5 -32.0 0.07", "O 109 (Ga3) 3.21 5.24 3.53 3.35 3.64 0.34", "O 107 (In2Ga2) 3.51 -3.27 -3.64 -3.54 -3.66 0.41", "O 89 (In2Ga) 3.67 4.79 4.76 4.39 5.02 0.55", "O 158 (InGa2) 3.78 5.93 6.28 5.91 6.50 0.14", "O 124 (InGa2) 3.83 5.65 5.71 5.33 5.93 0.43", "Ga 52 (4 O) 3.92 8.8 8.1 8.2 8.2 0.19", "Ga 37 (6 O) 3.93 10.1 9.0 9.0 9.3 0.48", "O 143 (In2Ga) 3.95 -1.81 2.49 2.27 2.69 0.71"]}, "run_times": ["r²SCAN ground state, with core levels and field gradients, in VASP, 2 runs (180 to 181 atoms): 632 to 669 s each on 16 vCPUs (Intel Xeon).", "LAK ground state, with core levels and field gradients, in VASP (181 atoms): 859 s on 16 vCPUs (AMD EPYC).", "HSE06 ground state, with core levels and field gradients, in VASP (181 atoms): 3,484 s on 16 vCPUs (AMD EPYC)."]}